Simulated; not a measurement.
{"formula": "Mg5Ta3N8", "space_group": "R-3m", "property": "surface energy and work function", "of": {"face": "(1 0 -1 1)", "terminations": ["half a plane of Mg2Ta2, with 4 N at 1.23 Å beneath it as cut", "half a plane of Mg2Ta2, with 4 N at 1.23 Å beneath it as cut"]}, "method": {"name": "r²SCAN on a slab", "program": "dft", "known_error": "In our r²SCAN tests, work functions were 0.2 eV too low on average and up to 0.7 (37 faces of 16 crystals), and five elements' mean surface energies within 21% of measurement; compounds' are untested."}, "notes": ["The surface stress is rough: in our test on one face of a metal, it went from 0.8 to 1.9 N/m with the mesh and the thickness.", "The cut leaves half of one plane on each side, and a face that ends in a whole plane can have very different values.", "The cut breaks 18.2 Mg–N (2.18 to 2.25 Å), 18.2 Ta–N (2.11 to 2.15 Å) and 12.1 Ta–Ta (3.08 Å) bonds per nm², for the two new faces together.", "The slab's two sides end in the same planes, but their atoms may lie differently, so its energy and stress are their means, and any pair of numbers has one for each.", "The slab is bare and stoichiometric. A learned potential (PET-OMat) chose its cut and starting positions, from which r²SCAN relaxed it, with its middle held. A reconstruction may have been missed, and no other thickness was tried.", "The values leave out spin–orbit coupling."], "values": {"mean_surface_energy_J_per_m2": 2.94, "work_function_eV": [4.04, 4.02], "mean_tensile_surface_stress_averaged_over_directions_N_per_m": -2.3, "outer_atoms_move_out_from_slab_middle_A": [{"Ta": -0.32, "Mg": -0.11}, {"Ta": -0.33, "Mg": -0.25}]}, "structure": {"cell": {"a": 6.152, "c": 15.166}, "sites": [["Mg", "3a", 0, 0, 0], ["Mg", "3b", 0, 0, 0.5], ["Mg", "9d", 0.5, 0, 0.5], ["Ta", "9e", 0.5, 0, 0], ["N", "6c", 0, 0, 0.2537], ["N", "18h", 0.1614, 0.8386, 0.5884]], "relaxed_in": "r²SCAN", "starting_structure": "a calculated one from the Alexandria database", "slab": {"atoms": 48, "thickness_A": 15.1, "surface_cell": {"a": 6.15, "b": 6.18, "gamma": 119.9}}}, "ground_state": {"method": "r²SCAN", "program": "dft", "energy_above_hull_meV_per_atom": 36, "magnetic_order": "none"}, "run_times": {"this_property": ["The learned potential PET-OMat, first guess at the structure, which DFT may not use (16 atoms): 9 s on 4 vCPUs (Intel Xeon).", "The learned potential PET-OMat, screening and relaxations of candidate slabs, 3 runs (at most 112 atoms): from 43 s (1 face) to 2.9 min (13 faces) on 16 vCPUs, summing to 4.4 min.", "r²SCAN relaxation in a fixed cell (48 atoms, 36 k-points, cell with vacuum, 6 steps): 88 s on 16 vCPUs (Intel Xeon).", "r²SCAN single point (48 atoms, 81 k-points, cell with vacuum): 5 s on one H100 GPU.", "r²SCAN single point (16 atoms, 1,215 k-points): 2.1 min on 4 vCPUs (Intel Xeon 6975P-C).", "r²SCAN relaxation in a fixed cell, 2 runs (48 atoms, 36 k-points, cell with vacuum): 74 s (6 steps) and 75 s (5 steps) on 16 vCPUs (AMD EPYC).", "r²SCAN single point, 4 runs: from 17 s (16 atoms, 1,053 k-points) to 93 s (48 atoms, 81 k-points, cell with vacuum) on 16 vCPUs (AMD EPYC), summing to 3.2 min.", "Together these used 3.2 vCPU-hours and 5 s of an H100.", "These runs were for 3 cuts of its faces together."]}}